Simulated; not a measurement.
{"formula": "Pb5Ti5O14", "space_group": "P1", "property": "band gap", "method": {"name": "HSE06, without phonons or spin–orbit coupling, but for the values that name the coupling", "program": "dft", "known_error": "In our tests on 150 semiconductors to which it gave 1 to 4 eV, HSE06 missed the measured gap by 0.3 eV on average, and was up to about 1 eV too narrow in ionic ones."}, "notes": ["Whether the gap is direct is left open, since the calculated cell is nearly 5 copies of a smaller one, whose bands it folds together.", "The change that spin–orbit coupling makes to the gap is from HSE06 made self-consistent with it.", "In our tests on 16 gaps under 4 eV, HSE06 with the coupling was 0.2 eV narrower than measured on average, and it can be 1 eV narrower in an ionic crystal."], "values": {"band_gap_eV": 1.36, "gap_type": null, "least_direct_gap_eV": null, "band_gap_with_spin_orbit_eV": 1.42}, "structure": {"cell": {"a": 5.984, "b": 7.084, "c": 8.531, "alpha": 77.28, "beta": 72.55, "gamma": 82.97}, "sites": [["Pb", "1a", 0, 0, 0], ["Pb", "1a", 0.1809, 0.8261, 0.6362], ["Pb", "1a", 0.4118, 0.6263, 0.2192], ["Pb", "1a", 0.6119, 0.4287, 0.8151], ["Pb", "1a", 0.8041, 0.2217, 0.4086], ["Ti", "1a", 0.0508, 0.523, 0.0136], ["Ti", "1a", 0.227, 0.3495, 0.6018], ["Ti", "1a", 0.4349, 0.1352, 0.2091], ["Ti", "1a", 0.617, 0.9587, 0.7981], ["Ti", "1a", 0.8342, 0.7418, 0.4049], ["O", "1a", -0.0099, 0.2012, 0.6758], ["O", "1a", -0.0027, 0.682, 0.1818], ["O", "1a", 0.0919, 0.5851, 0.4852], ["O", "1a", 0.1906, 0.4904, 0.7849], ["O", "1a", 0.2019, 0.9861, 0.2852], ["O", "1a", 0.3009, 0.3759, 0.0864], ["O", "1a", 0.3985, 0.2872, 0.383], ["O", "1a", 0.42, 0.7749, 0.8882], ["O", "1a", 0.4811, 0.1855, 0.6855], ["O", "1a", 0.6007, 0.0796, 0.9834], ["O", "1a", 0.6085, 0.5835, 0.4812], ["O", "1a", 0.6922, 0.9775, 0.2859], ["O", "1a", 0.7958, 0.8845, 0.5874], ["O", "1a", 0.7959, 0.3962, 0.0804]], "relaxed_in": "r²SCAN+U (U = 1.4 eV on Ti)", "starting_structure": "a calculated one from the Alexandria database"}, "ground_state": {"method": "r²SCAN+U", "program": "dft", "energy_above_hull_meV_per_atom": 108, "band_gap_eV": 0.91, "band_gap_with_spin_orbit_eV": 0.96, "magnetic_order": "none"}, "run_times": {"this_property": ["HSE06 single point with band energies, 2 runs (24 atoms, 48 k-points): 49 s (bands at 6 k-points) and 53 s (bands at 7 k-points) on 32 vCPUs (AMD EPYC).", "HSE06 single point with band energies (24 atoms, 12 k-points, bands at 9 k-points): 32 s on 16 vCPUs (AMD EPYC).", "HSE06 single point (24 atoms, 48 k-points): 29 s on 32 vCPUs (AMD EPYC).", "r²SCAN single point (24 atoms, 32 k-points): 34 s on 4 vCPUs (Intel Xeon 6975P-C).", "r²SCAN single point (24 atoms, 144 k-points): 35 s on 16 vCPUs (AMD EPYC).", "r²SCAN single point with band energies, 2 runs (24 atoms, 72 k-points): 33 s (bands at 67 k-points) and 63 s (bands at 239 k-points) on 16 vCPUs (AMD EPYC).", "r²SCAN+SOC single point with band energies (24 atoms, 40 k-points, with a search for the band edges over many further k-points): 49 s on 16 vCPUs (AMD EPYC).", "HSE06+SOC single point with band energies (24 atoms, 12 k-points, bands at 4 k-points): 2.4 min on 32 vCPUs (AMD EPYC).", "Together these used 3.4 vCPU-hours.", "Of these, the runs added for a hybrid functional (methods run: HSE06) used 42 vCPU-minutes.", "Of these, the runs added for HSE06 with spin–orbit coupling (methods run: r²SCAN, HSE06, r²SCAN+SOC, HSE06+SOC) used 2.7 vCPU-hours.", "A calculation may also rest on runs that weren't added for it."]}}